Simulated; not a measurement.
{"formula": "YB2", "space_group": "P6/mmm", "property": "phonon-limited electrical resistivity", "method": {"name": "Harmonic phonons and their coupling to the electrons by linear response in r²SCAN, without spin–orbit coupling, and then the Boltzmann equation, whose result our own script scales to the converged plasma energy", "program": "dft", "known_error": "In our tests it gave 0.35 to 1.6 times the measured resistivities of 37 compounds, and typically 0.85 times."}, "notes": ["The mesh of phonons stands for a supercell 12 Å wide. The electrons' smearing of 0.4 eV, with which the phonons were calculated, can hide a weak charge-density wave.", "The resistivity that is given without an axis is the inverse of the conductivity's mean over directions, the mean free path is a mean too, and the plasma energy a root mean square.", "In our tests on 20 superconductors, λ in r²SCAN was typically 1.5 times the value inferred from experiment."], "values": {"resistivity_300K_microohm_cm": 15, "resistivity_by_axis_300K_microohm_cm": {"a": 14, "c": 16}, "resistivity_rise_300K_percent_per_K": 0.48, "resistivity_77K_microohm_cm": 1.0, "resistivity_of_8nm_wire_along_best_of_three_axes_300K_microohm_cm": 27, "current_weighted_mean_free_path_300K_nm": 9.7, "drude_lifetime_300K_fs": 12, "electronic_thermal_conductivity_by_wiedemann_franz_300K_W_per_m_K": 50, "plasma_energy_eV": 5.2, "root_mean_square_fermi_speed_1e6_m_per_s": 0.67, "states_of_both_spins_at_fermi_level_per_eV_per_atom": 0.28, "electron_phonon_coupling_lambda": 0.41, "transport_electron_phonon_coupling": 0.47, "phonon_energy_below_which_half_of_the_transport_coupling_lies_meV": 47}, "measured": ["Measured: resistivity 39 μΩ cm (298 K).", "Measured: resistivity 39 μΩ cm (AlB2 type, single crystal, in the basal plane).", "Measured: resistivity 39 μΩ cm (300 K).", "Measured: resistivity 39 μΩ cm (single crystal, in the basal plane, 293 K)."], "structure": {"cell": {"a": 3.299, "c": 3.866}, "sites": [["Y", "1a", 0, 0, 0], ["B", "2d", "1/3", "2/3", 0.5]], "relaxed_in": "r²SCAN", "starting_structure": "a measured one from the Crystallography Open Database"}, "ground_state": {"method": "r²SCAN", "program": "dft", "energy_above_hull_meV_per_atom": 0, "magnetic_order": "none"}, "notes_on_the_results": {"notes": ["In μΩ cm, the resistivity is 1207 times the transport coupling, λ_tr, over the square of the plasma energy in eV, times 0.78 for how fully 300 K excites the phonons, and times 0.90 for the rest: the current favours the states that scatter least, and the bands change within kT of the Fermi level. The rise with temperature and the value at 77 K are by Ziman's formula, which at 77 K lay 10 to 80% above the full Boltzmann equation in our tests.", "The wire is a square one along the best of three directions at right angles, whose walls scatter every electron diffusely.", "The mean free path isn't scaled to the converged plasma energy, and its convergence with the mesh for the Fermi surface wasn't checked. With an eighth of the points on the mesh for the Fermi surface, the resistivity comes out within 1%, and the wire's differs by 1%. The full mesh's density of states is within 3% of the converged one. The phonons' own mesh wasn't refined. The phonons were calculated directly at only some of the wavevectors that would double the primitive cell, so an instability there could be missed. They are only interpolated at q = (0, 0, 0.5) and q = (0.5, 0, 0.5) in the reciprocal axes of the cell that is given."]}, "run_times": {"this_property": ["r²SCAN single point (3 atoms, 294 k-points): 1 s on 4 vCPUs (Intel Xeon).", "r²SCAN relaxation, 2 runs (3 atoms, 5 steps): 5 s (1,210 k-points) and 27 s (6,800 k-points) on 4 vCPUs (AMD EPYC).", "r²SCAN DFPT electron–phonon coupling with its ground state, Boltzmann resistivity and Eliashberg equations (3 atoms, 1,296 k-points, 48-point q-mesh, 48,000-point fine k- and q-mesh): 9.1 min on 16 vCPUs (AMD EPYC).", "Together these used 2.5 vCPU-hours."]}}